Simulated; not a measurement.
{"formula": "MnFeTe2", "space_group": "P-4m2", "property": "band gap", "method": {"name": "HSE06, without phonons or spin–orbit coupling, but for the values that name the coupling", "program": "dft", "known_error": "In our tests on 44 magnetic insulators of 3d metals, HSE06 missed the measured gap, mostly an edge of absorption, by 0.7 eV on average, and was usually too wide."}, "notes": ["Whether the gap is direct is judged in the zone of the magnetic cell, which is twice as large as the crystal's primitive cell and folds its bands.", "HSE06 can open a false gap in a magnetic chalcogenide, pnictide or intermetallic compound of V, Cr, Fe, Co or Ni that is really a metal, or make a real gap far too wide: in one of our tests three times the measured one.", "That is with the moments along c, and is only an estimate, since a magnet's band edges may be other states in the two methods.", "The remaining notes are on the crystal's structure and ground state.", "r²SCAN's large moments can open a gap in a chalcogenide or pnictide of Fe, Co or Ni that is really a metal, as FeSe is, though a real gap may also be over twice as wide.", "r²SCAN+rVV10 can choose the wrong magnetic order, or give one to a crystal that really has none."], "caution": "The crystal's structure or ground state is in some doubt; see the notes after the results.", "values": {"band_gap_eV": 1.6, "gap_type": "indirect", "least_direct_gap_eV": 2.02, "band_gap_with_spin_orbit_eV": 1.56}, "structure": {"cell": {"a": 4.12, "c": 6.298}, "sites": [["Mn", "1a", 0, 0, 0], ["Fe", "1b", 0.5, 0.5, 0], ["Te", "2g", 0, 0.5, 0.2716]], "relaxed_in": "r²SCAN+rVV10", "starting_structure": "a calculated one from the Alexandria database"}, "ground_state": {"method": "r²SCAN+rVV10", "program": "dft", "energy_above_hull_meV_per_atom": 71, "band_gap_eV": 0.64, "band_gap_with_spin_orbit_eV": 0.6, "magnetic_order": "antiferromagnetic", "kind_of_order_is_decided_in_this_method": false}, "notes_on_the_results": {"notes": ["The gap with spin–orbit coupling is HSE06's, less the 0.04 eV that the coupling takes from the gap in r²SCAN+rVV10 on this structure.", "The remaining notes are on the crystal's structure and ground state.", "The magnetic order is undecided, since the states that were compared may fill their orbitals differently.", "In its magnetic order, a distortion strains the crystal by up to 2.7%, which is averaged out in the structure that is given."]}, "run_times": {"this_property": ["HSE06 single point with band energies (8 atoms, 32 k-points, bands at 7 k-points, spin-polarised): 41 s on 16 vCPUs (AMD EPYC)."]}}